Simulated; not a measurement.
{"formula": "LaCuGe", "space_group": "P6_3/mmc", "property": "Bader charges", "method": {"name": "r²SCAN, with Bader's analysis of the density", "program": "our DFT code", "known_error": "In our tests on over 100 crystals, our DFT code's and VASP's mean charges of an element differed by 0.01 e in the median, and by about 0.3 e at most, in perchlorates, where our DFT code's match a calculation with all the electrons."}, "notes": ["A Bader charge is not an oxidation state: in a salt it's usually smaller, and in an alloy it also counts how the atoms share the space.", "Our own script averages the atoms' charges, and gives any maximum of the density on a bond between two like atoms of a non-metal or metalloid to those atoms.", "Electrons between the atoms, as in an electride, count as an atom's unless the density has a maximum there."], "caution": "The crystal's structure or ground state is in some doubt; see the notes after the results.", "values": {"mean_charges_e": {"La": 1.56, "Cu": -0.39, "Ge": -1.17}, "mean_basin_volumes_Å3": {"La": 22.4, "Cu": 17.8, "Ge": 25.9}}, "structure": {"cell": {"a": 4.309, "c": 8.222}, "sites": [["La", "2a", 0, 0, 0], ["Cu", "2c", "1/3", "2/3", 0.25], ["Ge", "2d", "1/3", "2/3", 0.75]], "relaxed_in": "r²SCAN", "starting_structure": "a calculated one from the Alexandria database"}, "ground_state": {"method": "r²SCAN", "program": "our DFT code", "energy_above_hull_meV_per_atom": 0, "magnetic_order": "none"}, "notes_on_the_results": {"notes": ["The remaining notes are on the crystal's structure and ground state.", "Learned potentials relaxed some other structures of this formula and put them higher, and DFT didn't calculate them, so one may still be lower."]}, "run_times": {"this_property": ["Our DFT code, r²SCAN single point with Bader charges (6 atoms, 864 k-points): 26 s on 4 vCPUs (AMD EPYC)."]}}